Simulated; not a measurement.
{"formula": "C7H12ClNO6", "space_group": "P-1", "property": "electric field gradients and quadrupole couplings", "method": {"name": "r²SCAN+rVV10", "program": "dft", "known_error": "In our tests on 74 crystals, 83 quadrupole couplings of various elements lay typically 10% from the measured ones, and within 25% four times in five, though small ones can be far off."}, "notes": ["The gradients are for atoms at rest. Vzz is the tensor's principal value of largest size. A coupling is the size of eQVzz/h, for the isotope's tabulated quadrupole moment Q (Stone, IAEA, INDC(NDS)-0833, 2021). A site's number counts its element's sites in the structure's order.", "Our tests had no ²H, and no ¹⁴N in a molecule. Where water or a CH₃, NH₃ or NH₄ group turns, a measured coupling is an average, and can be far smaller.", "The remaining notes are on the crystal's structure and ground state.", "In a crystal of molecules, the gap in r²SCAN+rVV10 was typically 35 to 45% narrower than by G₀W₀ in our tests."], "caution": "Some of these results are doubtful; see the notes after them.", "values": {"sites": {"C1": {"Vzz_1e21_V_per_m2": -0.5, "asymmetry": 0.03}, "C2": {"Vzz_1e21_V_per_m2": -3.5, "asymmetry": 0.19}, "C3": {"Vzz_1e21_V_per_m2": 3.43, "asymmetry": 0.87}, "C4": {"Vzz_1e21_V_per_m2": 2.99, "asymmetry": 0.47}, "C5": {"Vzz_1e21_V_per_m2": 3.06, "asymmetry": 0.05}, "C6": {"Vzz_1e21_V_per_m2": -3.45, "asymmetry": 0.46}, "C7": {"Vzz_1e21_V_per_m2": 1.1, "asymmetry": 0.32}, "H1": {"Vzz_1e21_V_per_m2": 3.49, "asymmetry": 0.12, "isotope": "2H", "quadrupole_coupling_size_MHz": 0.241, "highest_NQR_line_MHz": 0.188}, "H2": {"Vzz_1e21_V_per_m2": 3.84, "asymmetry": 0.11, "isotope": "2H", "quadrupole_coupling_size_MHz": 0.265, "highest_NQR_line_MHz": 0.206}, "H3": {"Vzz_1e21_V_per_m2": 2.36, "asymmetry": 0.05, "isotope": "2H", "quadrupole_coupling_size_MHz": 0.163, "highest_NQR_line_MHz": 0.124}, "H4": {"Vzz_1e21_V_per_m2": 2.97, "asymmetry": 0.14, "isotope": "2H", "quadrupole_coupling_size_MHz": 0.205, "highest_NQR_line_MHz": 0.161}, "H5": {"Vzz_1e21_V_per_m2": 3.18, "asymmetry": 0.13, "isotope": "2H", "quadrupole_coupling_size_MHz": 0.22, "highest_NQR_line_MHz": 0.172}, "H6": {"Vzz_1e21_V_per_m2": 2.81, "asymmetry": 0.06, "isotope": "2H", "quadrupole_coupling_size_MHz": 0.194, "highest_NQR_line_MHz": 0.149}, "H7": {"Vzz_1e21_V_per_m2": 2.7, "asymmetry": 0.01, "isotope": "2H", "quadrupole_coupling_size_MHz": 0.186, "highest_NQR_line_MHz": 0.141}, "H8": {"Vzz_1e21_V_per_m2": 2.56, "asymmetry": 0.13, "isotope": "2H", "quadrupole_coupling_size_MHz": 0.177, "highest_NQR_line_MHz": 0.138}, "H9": {"Vzz_1e21_V_per_m2": 3.12, "asymmetry": 0.12, "isotope": "2H", "quadrupole_coupling_size_MHz": 0.216, "highest_NQR_line_MHz": 0.169}, "H10": {"Vzz_1e21_V_per_m2": 2.5, "asymmetry": 0.03, "isotope": "2H", "quadrupole_coupling_size_MHz": 0.173, "highest_NQR_line_MHz": 0.131}, "H11": {"Vzz_1e21_V_per_m2": 2.76, "asymmetry": 0.09, "isotope": "2H", "quadrupole_coupling_size_MHz": 0.191, "highest_NQR_line_MHz": 0.147}, "H12": {"Vzz_1e21_V_per_m2": 3.36, "asymmetry": 0.11, "isotope": "2H", "quadrupole_coupling_size_MHz": 0.232, "highest_NQR_line_MHz": 0.18}, "O1": {"Vzz_1e21_V_per_m2": -12.4, "asymmetry": 0.57, "isotope": "17O", "quadrupole_coupling_size_MHz": 7.7, "highest_NQR_line_MHz": 2.19}, "O2": {"Vzz_1e21_V_per_m2": -13.1, "asymmetry": 0.79, "isotope": "17O", "quadrupole_coupling_size_MHz": 8.12, "highest_NQR_line_MHz": 2.22}, "O3": {"Vzz_1e21_V_per_m2": 14.6, "asymmetry": 0.56, "isotope": "17O", "quadrupole_coupling_size_MHz": 9.01, "highest_NQR_line_MHz": 2.56}, "O4": {"Vzz_1e21_V_per_m2": 13.0, "asymmetry": 0.28, "isotope": "17O", "quadrupole_coupling_size_MHz": 8.05, "highest_NQR_line_MHz": 2.38}, "O5": {"Vzz_1e21_V_per_m2": 14.0, "asymmetry": 0.54, "isotope": "17O", "quadrupole_coupling_size_MHz": 8.66, "highest_NQR_line_MHz": 2.47}, "O6": {"Vzz_1e21_V_per_m2": -12.0, "asymmetry": 0.84, "isotope": "17O", "quadrupole_coupling_size_MHz": 7.42, "highest_NQR_line_MHz": 2.01}, "N": {"Vzz_1e21_V_per_m2": 2.7, "asymmetry": 0.28, "isotope": "14N", "quadrupole_coupling_size_MHz": 1.34, "highest_NQR_line_MHz": 1.09}, "Cl": {"Vzz_1e21_V_per_m2": -4.43, "asymmetry": 0.6, "Vzz_axis": "at 84° to the line to its nearest atom, an H", "isotope": "35Cl", "quadrupole_coupling_size_MHz": 8.74, "highest_NQR_line_MHz": 4.62}}}, "structure": {"cell": {"a": 5.783, "b": 7.87, "c": 10.686, "alpha": 97.6, "beta": 95.21, "gamma": 94.48}, "sites": [["C", "2i", 0.0371, 0.2287, 0.0005], ["C", "2i", 0.077, 0.6263, 0.7621], ["C", "2i", 0.0949, 0.1535, 0.8769], ["C", "2i", 0.1157, 0.2758, 0.2279], ["C", "2i", 0.1736, 0.2067, 0.1117], ["C", "2i", 0.1591, 0.6751, 0.9891], ["C", "2i", 0.2149, 0.6031, 0.8704], ["H", "2i", 0.0176, 0.8497, 0.3938], ["H", "2i", 0.1312, 0.7162, 0.4637], ["H", "2i", 0.1502, 0.2285, 0.4153], ["H", "2i", 0.2481, 0.488, 0.6448], ["H", "2i", 0.2355, 0.7025, 0.1668], ["H", "2i", 0.3245, 0.1338, 0.104], ["H", "2i", 0.3465, 0.377, 0.3816], ["H", "2i", 0.3131, 0.0282, 0.7887], ["H", "2i", 0.2823, 0.9324, 0.5829], ["H", "2i", 0.373, 0.1676, 0.3351], ["H", "2i", 0.3635, 0.5273, 0.8649], ["H", "2i", 0.4569, 0.0959, 0.6346], ["O", "2i", 0.0255, 0.833, 0.2235], ["O", "2i", 0.0548, 0.8218, 0.4796], ["O", "2i", 0.114, 0.5597, 0.6442], ["O", "2i", 0.2818, 0.0684, 0.8781], ["O", "2i", 0.2955, 0.646, 0.0899], ["O", "2i", 0.4071, 0.9789, 0.6508], ["N", "2i", 0.2543, 0.2597, 0.3453], ["Cl", "2i", 0.4746, 0.6444, 0.3792]], "relaxed_in": "r²SCAN+rVV10", "starting_structure": "a measured one from the Crystallography Open Database"}, "ground_state": {"method": "r²SCAN+rVV10", "program": "dft", "energy_above_hull_meV_per_atom": 110, "magnetic_order": "none"}, "notes_on_the_results": {"notes": ["By Löwdin's projections, Cl's p orbital along the axis of Vzz holds 1.95 electrons, and the two across it 1.85 each on average. These counts move charge from anions to cations, so they compare only between sites with like neighbours, and to about 0.03 electron. In our tests an imbalance of under 0.2 electron followed the gradient poorly.", "Where the asymmetry is near 1, Vzz's sign and axis say little.", "The remaining notes are on the crystal's structure and ground state.", "Its volume ends 7% smaller than in the measured structure from which it began. The calculation leaves out thermal and zero-point expansion."]}, "run_times": {"this_property": ["r²SCAN+rVV10 single point with electric field gradients (54 atoms, 84 k-points): 20 s on 16 vCPUs (AMD EPYC).", "r²SCAN+rVV10 single point (54 atoms, 84 k-points): 37 s on 16 vCPUs (AMD EPYC).", "Together these used 15 vCPU-minutes."]}}